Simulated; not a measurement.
{"reaction": "[Hf(C₆H₆O₇)(H₂O)₅]²⁺ ⇌ [Hf(C₆H₅O₇)(H₂O)₅]⁺ + H⁺", "what": "Loss of a proton from Hf(IV) with 1 × citrate, at a net charge of +2", "ligand": {"name": "citrate", "as_a_neutral_molecule": "C₆H₈O₇", "SMILES_without_its_movable_protons,_and_with_its_donors_numbered": "[O-:1]C(CC([O-:4])=[O:5])(CC([O-:6])=[O:7])C([O-:2])=[O:3]"}, "about": "An equilibrium in water at 25 °C and infinite dilution, of the sort that decides what wet etches, cleans and polishes dissolve and keep in solution. A complex here has one central atom, and is given in its lowest form found, with whatever number of bound waters that has. Ions and ligands are crossed to fill series, so many of these species would really precipitate, polymerise or react further, or form too slowly to be seen, and none of that is considered.", "series": ["Loss of a proton from M(IV) with 1 × citrate, at a net charge of +2", "Loss of a proton from Hf(IV) with 1 × L, at a net charge of +2", "Loss of a proton from Hf(IV) with n × citrate, at a net charge of +2", "Loss of a proton from Hf(IV) with 1 × citrate, at a net charge of q"], "method": {"solvent": "There are two models of the water, both inside a continuum. The fuller one gives each solute 12 explicit outer waters, beyond any that are bound to its centre. The other has no outer waters. The continuum has no hydrogen bonds, and hydrates small or highly charged ions too weakly, so without outer waters a reaction that neutralises charge is often too favourable by many powers of ten.", "structures": "The learned potential OrbMol-v2, with a cheap continuum and corrections from DFT, searched the number of bound waters, the donors, the protons' places, the shape and the conformation. The lowest forms were then relaxed in B3LYP-D4 by PySCF, in C-PCM water with SMD's radii, with def2-SVP on H to F, def2-TZVP on heavier atoms (less the main groups' f functions), and diffuse functions on N, chalcogens and halogens. They were ranked by their free energy in ωB97M-V, the main method, less 8 kJ/mol for each bound water, which is our estimate of its gain from outer waters. The lowest was given outer waters, as were any close second and any likely form with one or two more bound waters, which may last only among outer ones. The lowest of those was then taken, by that method and the potential's vibrations, or by DFT's own where those were in doubt. It's used in every method. The model with no outer waters uses the form from which that cluster was begun, which needn't be its own lowest. Except under its clusters, a species is described below as it is with no outer waters.", "outer_waters": "The learned potential searched about 250 arrangements of the outer waters on that form, and B3LYP-D4 relaxed the whole of the likeliest cluster in which the solute keeps its protons and ligands. Its vibrations are from one-sided differences of DFT's forces, less the potential's estimate of their anharmonic error. A solute X has the chemical potential of X(H₂O)₁₂, less that of (H₂O)₁₂ at a twelfth of the liquid's concentration. One minimum so stands for the liquid's many arrangements. Bound waters may come off as it relaxes, which leaves more than 12 outer ones, and those further ones are subtracted at water's own chemical potential. The solute's conformation isn't searched again among the waters, so it may keep an inner hydrogen bond that they would really open. A free ligand, or an ion with only water's ligands, usually has the mean of two or three independent searches. Any CCSD(T) value with outer waters is ωB97M-V's, plus what CCSD(T) changes in the reaction without them, in which each proton is for this counted as H₃O⁺ less H₂O. There is none if a species has another form among the waters.", "free_energies": "All methods share the terms for nuclear motion: a rigid rotor with B3LYP-D4's unscaled harmonic vibrations, from differences of its forces, with Grimme's free-rotor entropy for modes under about 100 cm⁻¹. Small imaginary wavenumbers, which waters' nearly free turns often give, count as real. The terms include the spin's multiplicity and the symmetry number, which for a complex and its clusters is that of its donors on the nearest ideal polyhedron, halved if it's chiral and its ligand isn't. A linear complex has the whole molecule's, if that is larger. Other forms, conformers and orbital degeneracy aren't counted. Solutes are at 1 mol/L, and water is the pure liquid.", "stand_ins": "So it searched again, with a closed-shell element standing in for the centre, for the outer waters of [Hf(C₆H₆O₇)(H₂O)₅]²⁺, and for the outer waters of [Hf(C₆H₅O₇)(H₂O)₅]⁺. DFT relaxed both results with the real element, and the second was taken if it was clearly lower or a new form.", "energies": "Final energies are single points by PySCF, in the def2-TZVPD basis with density fitting, in SMD's continuum of water at 25 °C, with SMD18's radii for Br and I and at least 2 Å for each metal. Elements past Kr have def2's scalar-relativistic core potentials, and there is no other relativity, no spin–orbit coupling and no counterpoise correction. The second continuum is C-PCM, with 1.2 times the van der Waals radii (1.32 Å for H, and at least 2.4 Å for metals) and no surface tensions. The values in a vacuum are on the same structures. There most ions with two or more negative charges don't bind their last electrons, which only the basis holds in.", "water": "With outer waters, a water molecule's chemical potential is the step from (H₂O)₁₂ to (H₂O)₁₃, by the means of about 16 searches of each. Without them, it's that of one molecule in the continuum, at 55.34 mol/L.", "protons": "With outer waters, the proton's chemical potential is calculated, as the step from (H₂O)₁₂ to H⁺(H₂O)₁₂. Without them it isn't calculated: its hydration free energy is −1112.5 kJ/mol, which Tissandier and colleagues derived from measurements (as given by Kelly, Cramer and Truhlar, J. Phys. Chem. B 111, 408).", "properties": "Charges, spins and Wiberg's bond orders are of ωB97M-V's orbitals in SMD, in intrinsic atomic orbitals that are built on the free atoms' Hartree–Fock orbitals. The frontier levels are that calculation's too, where the lowest empty one is often a diffuse state, and the dipole is about the centre of mass.", "tests": "Of 464 species that were searched again with twice the starts, 13 came out over 14 kJ/mol lower with outer waters, which is 2.5 powers of ten in a constant, and 13 as much higher. The largest fall was 25 kJ/mol. Of 925 searches of outer waters on ions that had several, 1 ended over 25 kJ/mol above their middle one, or the lower of two. Such a stray is left out, but wouldn't be noticed in a complex with a ligand, which nearly always has only one. In 189 reactions with no outer waters, ωB97M-V/def2-QZVPPD was 2.9 kJ/mol from the main method on average (4.2% of their free energies' mean size). In 189 reactions with no outer waters, ωB97M-V by Psi4 was 0.9 kJ/mol from the main method on average (1.3% of their free energies' mean size).", "runs": "The runs below include those on rival forms, whose warnings needn't apply to the forms that are used."}, "results": [{"model": "with 12 outer waters", "equation": "[Hf(C₆H₆O₇)(H₂O)₅]²⁺ ⇌ [Hf(C₆H₅O₇)(H₂O)₅]⁺ + H⁺", "known_error": "Against 183 pKa values of complexes and oxoacids that were measured, or follow from measured constants, ωB97M-V's values with 12 outer waters were 1.6 powers of ten off on average (26% of their mean size), with a mean error of −0.3. The other methods' average misses were: PBE0-D3(BJ) 2.2, r²SCAN-D4 2.6, CCSD(T) 2.1 (on 81). Between like-charged cases that differ only in the ion or the ligand, the 1548 changes were off by 55% of their measured mean size, and 90% of the 1221 of a power of ten or more had the right sign. Within one oxidation state, the 563 changes were off by 80% of their measured mean size, and 85% of the 362 of a power of ten or more had the right sign. The check of ωB97M-V, whose marks were 2 powers of ten, 50% and 85%, was missed. For the 27 with this case's charges, the mean error was −0.4, with a standard deviation of 1.6. For the 13 with this ligand, the mean error was −0.9, with a standard deviation of 1.4. Too few have this ion to give an error for those.", "scatter": "Independent searches of one solute's outer waters scatter by about 6 kJ/mol, which here is a standard deviation of about 1.4 in the value.", "pKa": {"ωB97M-V": 1.1, "PBE0-D3(BJ)": 0.0, "r²SCAN-D4": -0.6}, "agreement": "The 3 methods differ in sign, and span 1.7, or 155% of ωB97M-V's value. They share the structures and the model of the water, whose errors aren't in that spread."}, {"model": "with no outer waters", "equation": "[Hf(C₆H₆O₇)(H₂O)₅]²⁺ ⇌ [Hf(C₆H₅O₇)(H₂O)₅]⁺ + H⁺", "known_error": "Against 184 pKa values of complexes and oxoacids that were measured, or follow from measured constants, ωB97M-V's values with no outer waters were 3.7 powers of ten off on average (61% of their mean size), with a mean error of −1.6. The other methods' average misses were: PBE0-D3(BJ) 3.7, r²SCAN-D4 3.6, LC-ωPBE-D3(BJ) 3.8, CCSD(T) 4.3 (on 98). Between like-charged cases that differ only in the ion or the ligand, the 1583 changes were off by 91% of their measured mean size, and 87% of the 1256 of a power of ten or more had the right sign. Within one oxidation state, the 564 changes were off by 118% of their measured mean size, and 85% of the 363 of a power of ten or more had the right sign. The check of ωB97M-V, whose marks were 2 powers of ten, 50% and 85%, was missed. For the 27 with this case's charges, the mean error was −3.1, with a standard deviation of 2.6. For the 13 with this ligand, the mean error was −1.4, with a standard deviation of 2.1. Too few have this ion to give an error for those.", "pKa": {"ωB97M-V": -4.1, "PBE0-D3(BJ)": -2.6, "r²SCAN-D4": -3.7, "LC-ωPBE-D3(BJ)": -1.7}, "agreement": "The 4 methods agree in sign, and span 2.4, or 59% of ωB97M-V's value. They share the structures and the model of the water, whose errors aren't in that spread.", "in_another_continuum": {"ωB97M-V in C-PCM": -6.6}}], "free_energy's_parts_kJ_per_mol": {"ωB97M-V energy in a vacuum": 675.7, "ωB97M-V SMD solvation": 462.1, "the protons' cited hydration": -1112.5, "B3LYP-D4 nuclear motion, with spin and symmetry": -48.5, "total with no outer waters": -23.2, "ωB97M-V change to the model with outer waters": 29.3, "total with 12 outer waters": 6.2}, "species": [{"species": "[Hf(C₆H₆O₇)(H₂O)₅]²⁺", "spin": "singlet", "coordination_number": 8, "shape": "dodecahedral", "bonds_to_the_centre": [{"donor": "carboxyl O (like atom 4) of C₆H₆O₇", "B3LYP-D4_lengths_Å": [2.099], "ωB97M-V_bond_orders": [0.59]}, {"donor": "carboxyl O (like atom 2) of C₆H₆O₇", "B3LYP-D4_lengths_Å": [2.124], "ωB97M-V_bond_orders": [0.54]}, {"donor": "alcohol OH of C₆H₆O₇", "B3LYP-D4_lengths_Å": [2.264], "ωB97M-V_bond_orders": [0.36]}, {"donor": "H₂O", "B3LYP-D4_lengths_Å": [2.207, 2.226, 2.247, 2.257, 2.295], "ωB97M-V_bond_orders": [0.43, 0.41, 0.4, 0.38, 0.35]}], "ωB97M-V_charges_e": {"Hf": 1.8, "C₆H₆O₇": -0.96, "H₂O, on average": 0.23}, "the_ligands'_movable_protons_are_on": {"alcohol O, bound to the centre": 1, "carboxyl O (like atom 4)": 1}, "most_positive_proton": {"on": "O", "ωB97M-V_charge_e": 0.455, "B3LYP-D4_bond_length_Å": 0.971}, "ωB97M-V_levels_eV": {"highest filled": -10.558, "lowest empty": 0.35}, "ωB97M-V_dipole_D": 28.4, "ωB97M-V_SMD_solvation_energy_kJ_per_mol": -1083.0, "B3LYP-D4_zero_point_energy_kJ_per_mol": 670.2, "symmetry_number": 0.5, "searched": {"relaxations by the learned potential": 308, "constitutions ranked by DFT": 32, "forms that DFT began to relax": 9}, "other_forms": [{"form": "[Hf(C₆H₆O₇)(H₂O)₅]²⁺", "spin": "singlet", "shape": "square antiprismatic", "donors": {"alcohol O of C₆H₆O₇": 1, "carboxyl O (like atom 4) of C₆H₆O₇": 1, "carboxyl O (like atom 2) of C₆H₆O₇": 1, "H₂O": 5}, "the_ligands'_movable_protons_are_on": {"carboxyl O (like atom 4)": 2}, "free_energy_above_it_with_no_outer_waters_kJ_per_mol": {"ωB97M-V": -2.7, "PBE0-D3(BJ)": -3.6, "r²SCAN-D4": -5.7, "LC-ωPBE-D3(BJ)": -0.1}}, {"form": "[Hf(C₆H₆O₇)(H₂O)₆]²⁺", "spin": "singlet", "shape": "dodecahedral", "donors": {"alcohol O of C₆H₆O₇": 1, "carboxyl O (like atom 4) of C₆H₆O₇": 1, "H₂O": 6}, "the_ligands'_movable_protons_are_on": {"carboxyl O (like atom 4)": 1, "carboxyl O (like atom 2)": 1}, "free_energy_above_it_with_no_outer_waters_kJ_per_mol": {"ωB97M-V": 31.4, "PBE0-D3(BJ)": 26.8, "r²SCAN-D4": 25.5, "LC-ωPBE-D3(BJ)": 33.8}}], "B3LYP-D4_harmonic_wavenumbers_cm⁻¹": "25 40 50 60 88 92 104 108 127 138 149 159 168 176 188 196 206 211 213 217 230 233 242 258 267 280 283 296 301 309 313 331 342 369 378 393 396 406 440 452 483 522 552 558 584 587 598 606 621 635 675 680 693 720 823 853 861 893 900 944 954 1066 1097 1154 1180 1209 1230 1290 1304 1329 1345 1372 1390 1420 1427 1541 1542 1586 1598 1649 1666 1718 1731 3060 3072 3128 3135 3474 3687 3713 3721 3730 3734 3737 3783 3800 3803 3824 3824", "B3LYP-D4_atoms_Å": "Hf 0.000 0.000 0.000; O 1.982 1.088 -0.109; C 2.437 1.641 1.145; C 1.734 2.987 1.366; C 0.210 2.981 1.219; O -0.378 1.950 0.679; O -0.424 3.968 1.588; C 3.953 1.763 1.108; C 4.653 0.441 0.885; O 4.104 -0.636 0.715; O 5.975 0.574 0.894; C 1.975 0.644 2.231; O 0.997 -0.122 1.872; O 2.487 0.651 3.342; H 2.118 3.708 0.624; H 1.986 3.388 2.358; H 4.324 2.202 2.046; H 4.253 2.451 0.301; O -1.403 -0.882 1.457; O 1.598 -1.554 -0.287; O 0.405 0.495 -2.132; O -2.029 0.623 -0.769; O -0.967 -1.775 -1.086; H 2.116 1.719 -0.839; H 6.401 -0.292 0.738; H -1.119 -1.212 2.325; H -2.286 -1.234 1.256; H 2.506 -1.290 -0.007; H 1.675 -2.033 -1.129; H -0.311 0.477 -2.790; H 1.218 0.199 -2.578; H -2.259 1.566 -0.795; H -2.485 0.174 -1.500; H -1.040 -2.608 -0.590; H -0.621 -2.010 -1.964", "forms_compared_with_outer_waters": {"about": "Each is from its own search, and as DFT left it. Their free energies are by ωB97M-V and the learned potential's vibrations, and are unsure by about 10 kJ/mol. ", "forms": [{"form": "[Hf(C₆H₆O₇)(H₂O)₅]²⁺", "spin": "singlet", "shape": "square antiprismatic", "donors": {"alcohol OH of C₆H₆O₇": 1, "carboxyl O (like atom 4) of C₆H₆O₇": 1, "carboxyl O (like atom 2) of C₆H₆O₇": 1, "H₂O": 5}, "the_ligands'_movable_protons_are_on": {"alcohol O, bound to the centre": 1, "carboxyl O (like atom 4)": 1}, "free_energy_kJ_per_mol": 0}, {"form": "[Hf(C₆H₆O₇)(H₂O)₅]²⁺", "spin": "singlet", "shape": "square antiprismatic", "donors": {"alcohol O of C₆H₆O₇": 1, "carboxyl O (like atom 4) of C₆H₆O₇": 1, "carboxyl O (like atom 2) of C₆H₆O₇": 1, "H₂O": 5}, "the_ligands'_movable_protons_are_on": {"carboxyl O (like atom 4)": 2}, "free_energy_kJ_per_mol": 13}]}, "its_clusters_with_outer_waters": [{"hydrogen_bonds_given_to_the_outer_waters": 10, "hydrogen_bonds_taken_from_them": 3, "ωB97M-V_charge_on_them_e": 0.75, "B3LYP-D4_bonds_to_the_centre_Å": {"carboxyl O (like atom 4) of C₆H₆O₇": [2.143], "carboxyl O (like atom 2) of C₆H₆O₇": [2.16], "alcohol OH of C₆H₆O₇": [2.239], "H₂O": [2.198, 2.206, 2.209, 2.238, 2.298]}, "ωB97M-V_chemical_potential_less_that_with_no_outer_waters_kJ_per_mol": -82.6}], "the_first_cluster's_B3LYP-D4_atoms_Å": "Hf 0.000 0.000 0.000; O 1.956 1.059 -0.254; C 2.495 1.683 0.923; C 1.850 3.073 1.091; C 0.340 3.110 0.878; O -0.296 2.011 0.678; O -0.247 4.204 0.896; C 4.012 1.786 0.789; C 4.688 0.493 0.391; O 4.162 -0.619 0.475; O 5.906 0.678 -0.055; C 2.081 0.775 2.103; O 1.084 0.007 1.868; O 2.668 0.835 3.188; H 2.299 3.769 0.366; H 2.068 3.476 2.091; H 4.451 2.120 1.742; H 4.271 2.549 0.041; O -1.458 -0.488 1.570; O 1.600 -1.649 -0.048; O 0.434 0.060 -2.165; O -1.868 0.764 -0.889; O -0.955 -1.896 -0.710; H 2.171 1.582 -1.096; H 6.362 -0.180 -0.370; H -1.149 -1.060 2.329; H -2.339 -0.858 1.272; H 2.505 -1.317 0.143; H 1.667 -2.206 -0.839; H -0.308 -0.207 -2.769; H 1.240 -0.421 -2.497; H -2.187 1.695 -0.735; H -2.590 0.213 -1.289; H -1.165 -2.582 -0.020; H -0.554 -2.369 -1.484; O -1.607 -3.629 1.231; H -1.348 -4.560 1.154; H -1.186 -3.295 2.054; O -2.621 3.344 -0.551; H -1.902 3.707 0.012; H -3.434 3.479 -0.041; O 2.403 -1.472 -3.172; H 3.209 -1.765 -2.676; H 2.702 -1.259 -4.069; O -3.635 -0.895 -2.027; H -2.990 -1.051 -2.759; H -4.422 -0.509 -2.441; O 1.666 -1.390 4.633; H 2.378 -2.049 4.633; H 2.041 -0.610 4.163; O -3.711 -1.684 0.738; H -3.725 -1.520 -0.228; H -3.294 -2.560 0.837; O 2.502 2.387 -2.407; H 1.985 1.980 -3.121; H 3.429 2.278 -2.675; O 7.121 -1.379 -1.076; H 7.564 -1.969 -0.446; H 6.366 -1.899 -1.433; O 4.566 -2.334 -1.703; H 4.423 -3.268 -1.482; H 4.426 -1.846 -0.862; O -0.668 -2.198 3.462; H 0.205 -1.943 3.863; H -1.281 -2.281 4.209; O -1.494 -1.036 -3.750; H -1.547 -0.824 -4.695; H -1.018 -1.896 -3.687; O 0.152 -3.042 -2.908; H 0.253 -3.997 -3.035; H 1.037 -2.635 -3.069"}, {"species": "[Hf(C₆H₅O₇)(H₂O)₅]⁺", "spin": "singlet", "coordination_number": 8, "shape": "square antiprismatic", "bonds_to_the_centre": [{"donor": "alcohol O of C₆H₅O₇", "B3LYP-D4_lengths_Å": [2.061], "ωB97M-V_bond_orders": [0.67]}, {"donor": "carboxyl O (like atom 4) of C₆H₅O₇", "B3LYP-D4_lengths_Å": [2.13], "ωB97M-V_bond_orders": [0.54]}, {"donor": "carboxyl O (like atom 2) of C₆H₅O₇", "B3LYP-D4_lengths_Å": [2.169], "ωB97M-V_bond_orders": [0.49]}, {"donor": "H₂O", "B3LYP-D4_lengths_Å": [2.258, 2.266, 2.278, 2.284, 2.354], "ωB97M-V_bond_orders": [0.38, 0.37, 0.36, 0.36, 0.32]}], "ωB97M-V_charges_e": {"Hf": 1.77, "C₆H₅O₇": -1.85, "H₂O, on average": 0.22}, "the_ligands'_movable_protons_are_on": {"carboxyl O (like atom 4)": 1}, "most_positive_proton": {"on": "O", "ωB97M-V_charge_e": 0.449, "B3LYP-D4_bond_length_Å": 0.972}, "ωB97M-V_levels_eV": {"highest filled": -9.933, "lowest empty": 0.432}, "ωB97M-V_dipole_D": 31.95, "ωB97M-V_SMD_solvation_energy_kJ_per_mol": -620.8, "B3LYP-D4_zero_point_energy_kJ_per_mol": 639.0, "symmetry_number": 0.5, "searched": {"relaxations by the learned potential": 308, "constitutions ranked by DFT": 32, "forms that DFT began to relax": 9}, "other_forms": [{"form": "[Hf(C₆H₅O₇)(H₂O)₄]⁺", "spin": "singlet", "shape": "capped trigonal prismatic", "donors": {"alcohol O of C₆H₅O₇": 1, "carboxyl O (like atom 4) of C₆H₅O₇": 1, "carboxyl O (like atom 2) of C₆H₅O₇": 1, "H₂O": 4}, "the_ligands'_movable_protons_are_on": {"carboxyl O (like atom 4)": 1}, "free_energy_above_it_with_no_outer_waters_kJ_per_mol": {"ωB97M-V": 4.9, "PBE0-D3(BJ)": -2.0, "r²SCAN-D4": 5.0, "LC-ωPBE-D3(BJ)": -0.9}}], "B3LYP-D4_harmonic_wavenumbers_cm⁻¹": "21 52 60 62 73 84 98 109 116 132 141 155 172 180 190 203 210 215 219 233 234 240 267 270 280 288 292 304 311 324 330 340 342 346 379 412 417 422 433 453 523 548 566 575 594 597 620 630 671 679 684 722 746 826 860 906 916 939 964 1002 1070 1095 1169 1200 1265 1295 1316 1342 1363 1374 1392 1399 1468 1541 1559 1572 1594 1597 1645 1685 1751 3016 3056 3059 3127 3158 3731 3732 3733 3739 3741 3810 3811 3811 3812 3825", "B3LYP-D4_atoms_Å": "Hf 0.000 0.000 0.000; O -1.338 0.442 -1.504; C -1.230 1.724 -2.096; C -1.937 2.766 -1.210; C -1.483 2.827 0.242; O -0.804 1.834 0.727; O -1.796 3.802 0.934; C -1.873 1.715 -3.493; C -1.404 0.608 -4.417; O -1.299 0.744 -5.625; O -1.153 -0.566 -3.847; C 0.282 2.077 -2.161; O 0.994 1.422 -1.302; O 0.725 2.924 -2.934; H -3.012 2.521 -1.192; H -1.844 3.771 -1.646; H -2.959 1.568 -3.365; H -1.725 2.679 -3.994; O -0.749 -0.264 2.141; O 1.874 0.692 1.053; O 1.035 -1.860 1.004; O -1.425 -1.749 -0.209; O 1.115 -1.184 -1.595; H -1.238 -0.453 -2.848; H -0.894 -1.142 2.529; H -1.477 0.312 2.426; H 2.207 1.574 0.817; H 1.931 0.613 2.020; H 2.007 -1.850 1.001; H 0.782 -2.750 0.707; H -2.226 -1.549 -0.723; H -1.703 -2.272 0.562; H 1.056 -0.852 -2.507; H 0.994 -2.147 -1.641", "its_clusters_with_outer_waters": [{"hydrogen_bonds_given_to_the_outer_waters": 9, "hydrogen_bonds_taken_from_them": 7, "ωB97M-V_charge_on_them_e": 0.46, "B3LYP-D4_bonds_to_the_centre_Å": {"alcohol O of C₆H₅O₇": [2.093], "carboxyl O (like atom 4) of C₆H₅O₇": [2.172], "carboxyl O (like atom 2) of C₆H₅O₇": [2.192], "H₂O": [2.217, 2.226, 2.242, 2.274, 2.36]}, "ωB97M-V_chemical_potential_less_that_with_no_outer_waters_kJ_per_mol": -60.3}], "the_first_cluster's_B3LYP-D4_atoms_Å": "Hf 0.000 0.000 0.000; O -1.517 0.724 -1.247; C -1.291 1.976 -1.869; C -1.707 3.112 -0.918; C -1.098 3.008 0.471; O -0.317 2.024 0.720; O -1.364 3.866 1.335; C -2.108 2.068 -3.175; C -1.962 0.871 -4.092; O -1.939 0.960 -5.314; O -1.887 -0.304 -3.496; C 0.231 2.088 -2.170; O 0.957 1.245 -1.530; O 0.676 2.942 -2.948; H -2.802 3.095 -0.803; H -1.445 4.094 -1.341; H -3.177 2.117 -2.903; H -1.859 2.980 -3.728; O -0.793 -0.063 2.130; O 1.969 0.596 0.851; O 1.110 -1.874 0.909; O -1.506 -1.659 0.064; O 0.527 -1.314 -1.707; H -1.790 -0.128 -2.489; H -0.406 -0.734 2.747; H -0.749 0.802 2.617; H 2.348 1.467 0.538; H 1.993 0.647 1.851; H 2.021 -1.964 0.508; H 0.644 -2.698 0.692; H -1.773 -2.106 -0.786; H -2.334 -1.471 0.577; H 0.877 -0.990 -2.575; H 0.788 -2.270 -1.645; O 3.469 0.052 -2.104; H 2.714 0.558 -1.740; H 3.074 -0.316 -2.923; O 3.421 3.074 -2.583; H 3.726 2.158 -2.706; H 2.459 3.037 -2.806; O 0.907 1.116 -5.864; H 1.160 0.902 -6.775; H -0.070 1.116 -5.867; O 1.695 -0.788 -4.079; H 1.734 -1.623 -4.568; H 1.409 -0.105 -4.738; O -2.292 -2.939 -2.168; H -1.694 -3.680 -2.354; H -2.195 -2.344 -2.931; O 1.557 -3.782 -1.674; H 2.357 -3.427 -1.227; H 1.185 -4.427 -1.054; O 3.019 2.949 0.151; H 3.214 3.030 -0.817; H 3.866 3.104 0.596; O -0.548 2.268 3.541; H -1.090 2.425 4.328; H -0.817 2.949 2.878; O 3.421 -2.136 -0.429; H 4.279 -2.263 0.002; H 3.516 -1.342 -1.018; O -3.511 -0.832 1.658; H -3.900 -1.479 2.266; H -2.768 -0.432 2.151; O 1.950 0.874 3.521; H 1.621 -0.007 3.793; H 1.170 1.459 3.619; O 0.758 -1.681 3.654; H 0.555 -2.454 4.201; H 1.091 -2.022 2.797"}], "run_times": ["a search by a learned potential (OrbMol-v2, with a cheap continuum), with single points and forces by B3LYP-D4 in C-PCM water in PySCF, 2 runs (40 to 41 atoms): 1,616 to 1,929 s each on 16 vCPUs (AMD EPYC, Intel Xeon).", "relaxation of the likeliest forms by B3LYP-D4 in C-PCM water, in PySCF, 2 runs (37 to 41 atoms): 1,995 to 2,495 s each on 16 vCPUs (AMD EPYC).", "a search by a learned potential (OrbMol-v2, with a cheap continuum), with single points by B3LYP-D4 in C-PCM water in PySCF (3 atoms): 18 s on 8 vCPUs (AMD EPYC).", "relaxation of the likeliest forms by B3LYP-D4 in C-PCM water, in PySCF (3 atoms): 17 s on 4 vCPUs (AMD EPYC).", "vibrations by B3LYP-D4 in C-PCM water, in PySCF (3 atoms): 5 s on 4 vCPUs (AMD EPYC).", "def2-TZVPD single points in PySCF, in four functionals in SMD water, and in ωB97M-V also in C-PCM and a vacuum (3 atoms): 11 s on 4 vCPUs (AMD EPYC).", "def2-TZVPD single points in PySCF, in four functionals in SMD water, and in ωB97M-V also in C-PCM and a vacuum, 7 runs (34 to 38 atoms): 963 to 1,259 s each on 16 vCPUs (AMD EPYC).", "vibrations by B3LYP-D4 in C-PCM water, in PySCF, 6 runs (31 to 38 atoms): 1,188 to 1,913 s each on 32 vCPUs (AMD EPYC, Intel Xeon).", "a search of outer waters by a learned potential (OrbMol-v2, with a cheap continuum), 3 runs (70 to 71 atoms): 1,488 to 2,348 s each on 32 vCPUs (AMD EPYC, Intel Xeon).", "relaxation with outer waters by B3LYP-D4 in C-PCM water, in PySCF, 6 runs (70 to 71 atoms): 1,334 to 2,434 s each on 32 vCPUs (AMD EPYC, Intel Xeon).", "a search of outer waters by a learned potential (OrbMol-v2, with a cheap continuum), with a closed-shell stand-in for the centre, 3 runs (70 to 71 atoms): 2,489 to 2,872 s each on 32 vCPUs (AMD EPYC).", "def2-TZVPD single points in PySCF, in three functionals in SMD water, 3 runs (70 to 71 atoms): 1,410 to 2,066 s each on 60 vCPUs (AMD EPYC, Intel Xeon).", "vibrations with outer waters by B3LYP-D4 in C-PCM water, in PySCF, 10 runs (70 to 71 atoms): 3,472 to 5,644 s each on 32 vCPUs (AMD EPYC, Intel Xeon).", "def2-TZVPD single points in PySCF, in four functionals in SMD water, and in ωB97M-V also in C-PCM and a vacuum (31 atoms): 1,678 s on 8 vCPUs (Intel Xeon)."]}